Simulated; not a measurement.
{"formula": "LiZn(CO3)(OH)", "space_group": "Pmn2_1", "property": "point defect", "of": {"defect": "Cr on Zn's site"}, "method": {"name": "r²SCAN supercell at one k-point, searched from several starting structures in PBEsol, corrected for its size, and set against HSE06's band edges", "program": "VASP 6.6.1, with our DFT code for the band edges and the permittivity, and pydefect 0.10.1 for the correction", "known_error": "Twenty-nine levels of Ti to Cu, nearly all in tetrahedral semiconductors, were 0.2 eV from measured ones on average, but both in gaps of over 3.5 eV were 0.8 too high; formation energies were 0.5 eV off for Schottky and Frenkel pairs, nearly all in halides, and a like calculation of neutral oxygen vacancies was 0.8 eV off."}, "notes": ["Charges from +4 to −2 were calculated, in a supercell of 96 atoms whose images lie 10.6 Å apart. There, at one mean-value k-point, away from Γ, VASP relaxed 38 defect structures with PBEsol, and then, with r²SCAN, the best at each charge that the defect held. A relaxation stops, often at its first step in the second functional, once it is predicted to gain under 4 meV more in the first or 8 meV in the second, and that gain is counted. One that runs out of steps may have up to 50 meV left. The size correction (after Kumagai and Oba) uses a static permittivity of 4.6 to 7.7 by axis.", "Only the nearest neighbours are listed, so longer bonds may be left out.", "The remaining notes are on the crystal's structure and ground state.", "The gap in r²SCAN is typically 20 to 30% too narrow, by our tests."], "caution": "Some of these results are doubtful; see the notes after them.", "structure": {"cell": {"a": 3.305, "b": 5.292, "c": 9.531}, "sites": [["Li", "2a", 0, 0.1668, 0], ["Zn", "2a", 0, 0.4295, 0.338], ["H", "2a", 0, 0.6283, 0.029], ["C", "2a", 0, 0.9413, 0.2715], ["O", "2a", 0, 0.1485, 0.1996], ["O", "2a", 0, 0.5258, 0.9436], ["O", "2a", 0, 0.728, 0.2079], ["O", "2a", 0, 0.9549, 0.4061]], "relaxed_in": "r²SCAN", "starting_structure": "a calculated one from the Open Quantum Materials Database"}, "values": {"stable_charges": null, "transition_levels": null, "formation_energy_with_fermi_level_at_valence_band_top_eV": null, "formation_energy_with_fermi_level_in_mid_gap_eV": null}, "ground_state": {"method": "r²SCAN", "program": "our DFT code", "energy_above_hull_meV_per_atom": 0, "magnetic_order": "none"}, "notes_on_the_results": {"notes": ["The band edges are HSE06's, by our DFT code, 5.9 eV apart. Aligned by the mean electrostatic potential, HSE06's valence-band top lies 0.94 eV below r²SCAN's, and its conduction-band bottom 0.46 eV above r²SCAN's, whose gap is 4.52 eV with the supercell's settings. Unless it is said below, a deep level stays put while those edges move, so its depth changes by that edge's shift.", "The defect's levels aren't settled, since at a charge of +4, +3 and +2 a run didn't finish or didn't settle.", "The study goes on without counting those runs of the defect, so none of the numbers below is settled. That leaves no calculated state at a charge of +4 and +3, though one there may be stable. It may lie far lower, so any formation energy below may be far too high, and any charge beyond those that were calculated is a guess. As the Fermi level rises through the gap, the defect's charge goes from +2 to +1, then 0, then −1, then −2. (+2/+1) lies 0.88 eV above the valence-band top and 5.04 eV below the conduction-band bottom. (+1/0) lies 3.15 eV above the valence-band top and 2.77 eV below the conduction-band bottom. (0/−1) lies 5.49 eV above the valence-band top and 0.43 eV below the conduction-band bottom. (−1/−2) lies 5.77 eV above the valence-band top and 0.16 eV below the conduction-band bottom.", "At a charge of +2, with two unpaired electrons and 96% of the atoms' spin on one Cr, it has 4 O at 1.74 to 1.94 Å, where Zn had 4 O at 1.95 to 2.01 Å, and lies 0.3 Å off the site. At a charge of +1, with three unpaired electrons and 97% of the atoms' spin on one Cr, it has 5 O at 1.91 to 2.06 Å, where Zn had 4 O at 1.95 to 2.01 Å, and lies 0.3 Å off the site. At a charge of 0, with four unpaired electrons and 96% of the atoms' spin on one Cr, it has 5 O at 2.02 to 2.19 Å, where Zn had 4 O at 1.95 to 2.01 Å, and lies 0.4 Å off the site. At a charge of −1, with three unpaired electrons and 93% of the atoms' spin on one Cr, it has 5 O at 1.92 to 2.15 Å, where Zn had 4 O at 1.95 to 2.01 Å, and lies 0.3 Å off the site, and one O atom has moved 1.5 Å off its site. At a charge of −2, with four unpaired electrons and 96% of the atoms' spin on one Cr, it has 3 O at 1.96 to 2.14 Å and 1 H at 2.33 Å, where Zn had 4 O at 1.95 to 2.01 Å and 1 H at 2.48 Å (of which 1 O is now 2.40 Å away), and lies 0.4 Å off the site, and one O atom has moved 1.7 Å off its site.", "Formation energy, not settled: 2.09 eV with the Fermi level in mid-gap (−1.75 eV at the valence-band top and 1.69 eV at the conduction-band bottom), under the conditions of growth that favour the defect most, with chemical potentials, counted from the elements at 0 K, of −3.71 eV for Cr and −1.67 eV for Zn, in equilibrium with H₂ gas at 1000 K and 1 bar, solid Li₂CO₃ from the Materials Project, solid ZnCO₃ from the Materials Project, solid H₂O from the Materials Project and solid ZnCr₂O₄ from the Materials Project. Where the energy is below zero, the defect would form until it had moved the Fermi level.", "At a charge of 0 the defect can capture a hole from the valence-band top, which frees 3.15 eV. Its luminescence isn't settled, since its levels aren't, so these numbers are only for information. The atoms then move, by 5.3 amu^½ Å in mass-weighted distance, and give 1.34 eV to phonons, so the emission peaks at 1.81 eV. Of that relaxation, 0.42 eV is the correction for the cell's size, mostly for the ions' polarisation beyond it. The motion and its forces are only those within the cell. By the forces that set off that motion, the phonons' mean energy is 86 meV, and so the Huang–Rhys factor is 16. That makes the band 0.80 eV wide at half its height in the cold, and 0.83 eV at 300 K. The two states' parabolas cross 0.61 eV up, which is the classical barrier to capture without light. Any error in HSE06's gap passes into these energies.", "At a charge of +4, +3, +2 and +1 at least one starting structure didn't settle, or rearranged the whole cell, and is left out. Where Cr has a partly filled d or f shell, its levels are less sure, since r²SCAN misplaces such a shell. That near the conduction-band bottom, and at so high a charge, (−1/−2) may not lie in the gap at all, given the error of the correction for the cell's size."]}, "run_times": {"this_property": ["Our DFT code, r²SCAN single point (16 atoms, 60 k-points): 9 s on 4 vCPUs (Intel Xeon).", "Our DFT code, HSE06 single point with band energies (16 atoms, 30 k-points, bands at 3 k-points): 36 s on 16 vCPUs (AMD EPYC).", "Our DFT code, r²SCAN single point with band energies (16 atoms, 150 k-points, bands at 4 k-points): 14 s on 4 vCPUs (Intel Xeon).", "Our DFT code, r²SCAN DFPT Γ-point phonons, permittivity and Born charges with their ground state (16 atoms, 60 k-points, further k-points of its own for the field's response): 35 s on 16 vCPUs (AMD EPYC).", "pydefect, finite-size charge corrections, 26 runs: 2 to 4 s each on 4 vCPUs, summing to 67 s.", "Its runs, timed or not, include those on the perfect crystal, and any on an element, but not those behind its hull of competing phases."]}}